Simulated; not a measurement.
{"formula": "TlSn2Cl5", "space_group": "I4/mcm", "property": "phonon spectrum", "method": {"name": "harmonic phonons by finite displacements in r²SCAN+rVV10", "program": "The DFT code for the forces and phonopy 4.13 for the interpolation, with our own scripts for the force constants and sums", "known_error": "In our tests of r²SCAN on insulators without moments, the highest optical frequency at Γ, without any longitudinal shift, was typically 1.3% from the measured one (91 crystals) and the entropy at 298 K 1.2% (62), with nine in ten within about 6 and 4%, but one soft polar mode was 30% too low."}, "notes": ["The force constants are from frozen waves at 4 distinct wavevectors, on a superlattice that is at least 15 Å across.", "The LO–TO splitting is from Born charges and ε∞ found by perturbation theory with r²SCAN.", "The optical frequencies at Γ are without the shift of the longitudinal modes.", "The sums over the modes are given whether or not the crystal survives to each temperature, and leave out anharmonicity and thermal expansion.", "An instability between the calculated wavevectors could be missed, as could a weak one to a uniform strain.", "The Debye temperature is that of a Debye spectrum with the same mean frequency, and can lie far from the usual one, which rests on the sound waves.", "The dispersion's lines are in the reciprocal axes of the conventional cell, and run from Γ up to the wave that doubles the primitive cell. A point with * is interpolated, which is least sure for the lowest branches, and can make a real mode imaginary. At ζ = 0 the longitudinal modes have their shift for that direction.", "Wavevectors q are in the reciprocal axes of the conventional cell.", "The vibrations are calculated without spin–orbit coupling, which can shift them with such heavy atoms.", "The remaining notes are on the crystal's structure and ground state.", "Without spin–orbit coupling, the gap in r²SCAN+rVV10 of a halide of Tl or Pb is typically about 10% too narrow."], "structure": {"cell": {"a": 7.959, "c": 13.709}, "sites": [["Tl", "4a", 0, 0, 0.25], ["Sn", "8h", 0.1744, 0.6744, 0], ["Cl", "4c", 0, 0, 0], ["Cl", "16l", 0.1652, 0.6652, 0.3635]], "relaxed_in": "r²SCAN+rVV10", "starting_structure": "a calculated one, made by putting other elements into a structure from the Materials Project or the Crystallography Open Database and relaxing it with the learned potential PET-OMat"}, "values": {"has_imaginary_modes": false, "highest_frequency_cm-1": 261, "optical_frequencies_at_gamma_cm-1": [18, 18, 29, 29, 39, 39, 39, 43, 50, 52, 61, 61, 63, 63, 71, 71, 78, 89, 93, 106, 106, 109, 112, 112, 116, 120, 120, 121, 125, 126, 131, 139, 141, 141, 169, 179, 179, 193, 201, 201, 222, 222, 222, 225, 251], "highest_longitudinal_frequency_at_gamma_cm-1": 259, "frequencies_at_zone_boundary_cm-1": {"q = (1/2, 1/2, 0)": [13, 16, 28, 30, 31, 32, 39, 39, 44, 45, 46, 53, 54, 63, 65, 66, 66, 73, 80, 84, 89, 91, 94, 94, 109, 112, 112, 113, 118, 123, 125, 128, 136, 142, 150, 153, 154, 165, 174, 179, 195, 204, 210, 216, 216, 219, 244, 251], "q = (0, 0, 1)": [14, 14, 32, 32, 33, 33, 40, 43, 46, 46, 48, 49, 55, 56, 56, 60, 71, 75, 75, 87, 92, 94, 94, 96, 106, 106, 113, 116, 116, 122, 125, 125, 128, 144, 144, 146, 146, 153, 179, 179, 190, 195, 195, 221, 224, 224, 256, 261], "q = (1/2, 0, 1/2)": [26, 26, 28, 28, 36, 36, 40, 40, 48, 48, 50, 50, 55, 55, 67, 67, 74, 74, 83, 83, 94, 94, 96, 96, 104, 104, 113, 113, 120, 120, 124, 124, 139, 139, 154, 154, 162, 162, 172, 172, 193, 193, 216, 216, 226, 226, 247, 247]}, "dispersion_cm-1": {"(ζ, 0, 0)": {"ζ = 0": [0, 0, 0, 18, 29, 29, 36, 39, 39, 43, 50, 52, 61, 61, 63, 63, 67, 71, 78, 89, 93, 106, 106, 107, 109, 112, 116, 120, 120, 121, 125, 126, 131, 138, 139, 141, 164, 169, 179, 187, 193, 201, 201, 222, 222, 225, 245, 251], "ζ = 1/2*": [26, 27, 28, 31, 33, 37, 38, 41, 47, 49, 50, 51, 52, 56, 65, 67, 73, 76, 79, 84, 91, 95, 97, 102, 103, 108, 110, 114, 116, 119, 123, 124, 139, 145, 150, 157, 161, 162, 168, 180, 191, 195, 210, 218, 223, 232, 243, 250], "ζ = 1": [14, 14, 32, 32, 33, 33, 40, 43, 46, 46, 48, 49, 55, 56, 56, 60, 71, 75, 75, 87, 92, 94, 94, 96, 106, 106, 113, 116, 116, 122, 125, 125, 128, 144, 144, 146, 146, 153, 179, 179, 190, 195, 195, 221, 224, 224, 256, 261]}, "(ζ, ζ, 0)": {"ζ = 0": [0, 0, 0, 18, 29, 29, 36, 39, 39, 43, 50, 52, 61, 61, 63, 63, 67, 71, 78, 89, 93, 106, 106, 107, 109, 112, 116, 120, 120, 121, 125, 126, 131, 138, 139, 141, 164, 169, 179, 187, 193, 201, 201, 222, 222, 225, 245, 251], "ζ = 1/4*": [17, 20, 27, 29, 30, 32, 38, 39, 41, 42, 50, 51, 52, 55, 57, 64, 72, 77, 82, 87, 88, 94, 102, 105, 106, 112, 113, 114, 120, 122, 122, 130, 132, 137, 148, 152, 162, 167, 172, 186, 191, 206, 210, 216, 218, 222, 245, 251], "ζ = 1/2": [13, 16, 28, 30, 31, 32, 39, 39, 44, 45, 46, 53, 54, 63, 65, 66, 66, 73, 80, 84, 89, 91, 94, 94, 109, 112, 112, 113, 118, 123, 125, 128, 136, 142, 150, 153, 154, 165, 174, 179, 195, 204, 210, 216, 216, 219, 244, 251]}, "(0, 0, ζ)": {"ζ = 0": [0, 0, 0, 18, 18, 29, 29, 39, 39, 39, 43, 50, 61, 61, 63, 63, 66, 71, 71, 78, 89, 93, 106, 106, 112, 112, 116, 117, 120, 120, 121, 125, 131, 139, 140, 141, 141, 169, 179, 179, 193, 201, 201, 222, 222, 225, 251, 259], "ζ = 1/2*": [12, 12, 22, 22, 28, 33, 33, 39, 41, 41, 43, 50, 59, 59, 62, 63, 72, 72, 72, 74, 93, 94, 99, 99, 111, 111, 115, 116, 121, 122, 122, 126, 130, 135, 143, 143, 143, 164, 179, 179, 191, 198, 198, 223, 223, 223, 254, 260], "ζ = 1": [14, 14, 32, 32, 33, 33, 40, 43, 46, 46, 48, 49, 55, 56, 56, 60, 71, 75, 75, 87, 92, 94, 94, 96, 106, 106, 113, 116, 116, 122, 125, 125, 128, 144, 144, 146, 146, 153, 179, 179, 190, 195, 195, 221, 224, 224, 256, 261]}}, "density_of_states": {"bin_width_cm-1": 20, "percent_of_modes": [2, 15, 14, 8, 11, 12, 9, 8, 6, 4, 5, 4, 4, 0]}, "mean_frequency_cm-1": 111, "mean_frequency_by_element_cm-1": {"Tl": 38, "Sn": 80, "Cl": 137}, "debye_temperature_of_the_mean_frequency_K": 212, "widest_gap_cm-1": 0, "zero_point_energy_meV_per_atom": 20.6, "vibrational_free_energy_meV_per_atom": {"50 K": 18, "100 K": 10, "200 K": -21, "298 K": -63, "600 K": -237, "1000 K": -528}, "vibrational_entropy_J_per_K_mol_atoms": {"50 K": 10.1, "100 K": 21.5, "200 K": 36.6, "298 K": 46.1, "600 K": 63.3, "1000 K": 75.9}, "isochoric_heat_capacity_J_per_K_mol_atoms": {"50 K": 12.9, "100 K": 19.7, "200 K": 23.3, "298 K": 24.2, "600 K": 24.7, "1000 K": 24.9}, "isochoric_specific_heat_at_298_K_J_per_g_K": 0.312, "mean_on_site_force_constant_N_per_m": {"Tl": 21, "Sn": 70, "Cl": 46}, "rms_displacement_along_one_axis_at_298_K_Å": {"Tl": 0.186, "Sn": 0.185, "Cl": 0.159}, "rms_displacement_along_one_axis_at_0_K_Å": {"Tl": 0.049, "Sn": 0.053, "Cl": 0.066}, "rms_displacement_by_axis_at_298_K_Å": {"Tl": {"c": 0.167, "perpendicular to c": 0.194}, "Sn": {"c": 0.166, "perpendicular to c": 0.194}, "Cl": {"c": 0.154, "perpendicular to c": 0.161}}}, "ground_state": {"method": "r²SCAN+rVV10", "program": "dft", "energy_above_hull_meV_per_atom": 0, "magnetic_order": "none"}, "notes_on_the_results": {"notes": ["The zone's boundary is listed only where a wave doubles the cell. The softest mode there has 82% of its kinetic energy on Sn and 13% on Tl, and moves the atoms mostly perpendicular to c. Sn moves furthest.", "The spectrum has no gap wider than 6 cm⁻¹."]}, "run_times": {"this_property": ["r²SCAN+rVV10 single point (16 atoms, 4×4×4 k-mesh): 26 s on 4 vCPUs (Intel Xeon).", "r²SCAN+rVV10 single point, 35 runs: from 18 s (16 atoms, 4×4×4 k-mesh) to 1.9 min (32 atoms, 32 k-points) on 16 vCPUs (Intel Xeon), summing to 25 min.", "r²SCAN DFPT permittivity and Born charges with their ground state (16 atoms, 3×3×3 k-mesh, further k-points of its own for the field's response): 24 s on 16 vCPUs (Intel Xeon).", "phonopy, phonon spectrum and thermal properties from given force constants (16 atoms): 4 s on 4 vCPUs (Intel Xeon).", "phonopy, phonon density of states from given force constants (16 atoms): 2 s on 4 vCPUs (Intel Xeon).", "phonopy, phonon dispersion from given force constants (16 atoms): 2 s on 4 vCPUs (Intel Xeon).", "Together these used 6.9 vCPU-hours."]}}